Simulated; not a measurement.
{"formula": "Ir6GaAl5", "space_group": "Cmmm", "property": "Bader charges", "method": {"name": "r²SCAN, with Bader's analysis of the density", "program": "our DFT code", "known_error": "In our tests on over 100 crystals, our DFT code's and VASP's mean charges of an element differed by 0.01 e in the median, and by about 0.3 e at most, in perchlorates, where our DFT code's match a calculation with all the electrons."}, "notes": ["Sites are numbered by element in the order of the structure's list, and are given only where an element's atoms differ by 0.05 e or more.", "A Bader charge is not an oxidation state: in a salt it's usually smaller, and in an alloy it also counts how the atoms share the space.", "Our own script averages the atoms' charges, and gives any maximum of the density on a bond between two like atoms of a non-metal or metalloid to those atoms.", "Electrons between the atoms, as in an electride, count as an atom's unless the density has a maximum there.", "The values leave out spin–orbit coupling."], "structure": {"cell": {"a": 4.24, "b": 12.721, "c": 5.996}, "sites": [["Ir", "4k", 0, 0, 0.251], ["Ir", "8n", 0, 0.333, 0.2506], ["Ga", "2b", 0.5, 0, 0], ["Al", "2c", 0.5, 0, 0.5], ["Al", "4i", 0, 0.1675, 0], ["Al", "4j", 0, 0.1669, 0.5]], "relaxed_in": "r²SCAN", "starting_structure": "a calculated one from the Alexandria database"}, "values": {"mean_charges_e": {"Ir": -2.05, "Ga": 0.89, "Al": 2.29}, "charges_of_unlike_sites_e": {"Ir1": -1.94, "Ir2": -2.11}, "mean_basin_volumes_Å3": {"Ir": 21.9, "Ga": 9.5, "Al": 4.2}}, "ground_state": {"method": "r²SCAN", "program": "our DFT code", "energy_above_hull_meV_per_atom": 5, "magnetic_order": "none"}, "notes_on_the_results": {"notes": ["The remaining notes are on the crystal's structure and ground state.", "The crystal's relaxation began in space group P2/m with 12 atoms in the primitive cell, and ended within 0.03 Å of the higher symmetry of space group Cmmm."]}, "run_times": {"this_property": ["Our DFT code, r²SCAN single point with Bader charges (12 atoms, 540 k-points): 13 s on 16 vCPUs (AMD EPYC)."]}}